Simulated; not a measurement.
{"material": "amorphous Ti₀.₉Al₀.₁O₁.₆₇N₀.₁₉ on GaN", "family": "amorphous insulators on GaN and silicon carbide", "design": {"channel": "GaN", "host": "Ti", "guest": "Al", "share": 0.1, "nitrogen": 0.1}, "what": "one cell of amorphous Ti₀.₉Al₀.₁O₁.₆₇N₀.₁₉", "formula": "Al4Ti34N8O62", "method": "Quenched from the melt with the learned potential PET-MAD, which also gave the vibrations, and relaxed with its cell in r²SCAN (our DFT code). The gap with vibrations is from one snapshot, so its difference from the gap at rest is noisy. A gap is at Γ. It passes over one filled level for every 20 anions, and up to as many empty ones that are spread over fewer than ten atoms. The optical permittivity is from r²SCAN in VASP.", "check_against_measurements": {"summary": "Barriers for holes were compared with 18 photoemission values from three groups, mostly of simple oxides on GaN. A change of insulator within one group's values was 0.63 eV off, against 1.03 eV for predicting no change, but among the metal oxides alone it was hardly better than predicting no change. Barriers for electrons failed the same check (1.6 eV off, no better than no change), and oxynitrides, the interface's own dipole and the other properties are unchecked.", "properties": {"barrier for holes": {"bar": "missed, with an error in a change of 0.63 eV, where 0.5 was allowed and predicting no change gives 1.03", "least_change_taken_as_resolved": "0.65 eV"}}, "failed": {"barrier for electrons": "an error in a change of 1.63 eV, against a bar of 0.50 and 1.60 for predicting no change"}}, "known_limit": "Against 12 measured cases on GaN and SiC, ten of this method's conduction edges were within about 0.8 eV, as often high as low. MgO's was about 3 eV too low, and that of an oxide of Al and Ti 1.5 eV too high. So a change in the barrier for electrons between insulators was no better than predicting none.", "caveats": ["By our own rule, a cell is partly crystallised if its cations' strongest Bragg peak is over half a perfect crystal's. Glassy ones have 0.15 to 0.4 of it, and some lie between.", "The hybrid's gaps of these glasses can miss those of real films by about 2 eV either way. Silica's is 9.9 eV against a measured 8.9 (Afanas'ev and Stesmans, 2000), and MgO's barriers on GaN are 2.3 eV for holes and 0.1 for electrons, against a measured 1.2 and 2.8 (Supardan and colleagues, 2019)."], "quench_ps": 14.7, "partly_crystallised": false, "gap_ev": {"r2scan": 3.028, "hse06": 4.079, "dielectric_dependent_pbe0": 4.467, "dielectric_dependent_pbe0_with_vibrations": 4.283}, "cations": {"Al": {"anions_around": 4.25, "median_bond_angstrom": 1.803}, "Ti": {"anions_around": 5.235, "median_bond_angstrom": 1.923}}, "largest_force_left_ev_angstrom": 0.025, "structure_from_learned_potential": {"lattice_angstrom": [[11.298, 0.0, 0.0], [0.0, 11.298, 0.0], [0.0, 0.0, 11.298]], "sites_fractional": [["O", 0.8072, 0.3929, 0.0658], ["Ti", 0.0223, 0.1493, 0.1992], ["O", 0.639, 0.6711, 0.6965], ["O", 0.5496, 0.5069, 0.8663], ["Ti", 0.3244, 0.3713, 0.7305], ["Ti", 0.6154, 0.6449, 0.3932], ["O", 0.8613, 0.7067, 0.86], ["O", 0.0284, 0.281, 0.5045], ["Ti", 0.7743, 0.7438, 0.7287], ["O", 0.6313, 0.5237, 0.4885], ["O", 0.4226, 0.0238, 0.3643], ["O", 0.342, 0.4013, 0.1286], ["Ti", 0.704, 0.4601, 0.9707], ["O", 0.0808, 0.9332, 0.5537], ["O", 0.7906, 0.4849, 0.8313], ["O", 0.6946, 0.1206, 0.6688], ["Ti", 0.6529, 0.9698, 0.7196], ["Ti", 0.2357, 0.952, 0.0344], ["N", 0.5567, 0.0094, 0.0867], ["N", 0.5537, 0.1995, 0.4897], ["O", 0.1518, 0.2634, 0.1433], ["O", 0.348, 0.8517, 0.1307], ["O", 0.7693, 0.2595, 0.4647], ["O", 0.5616, 0.7758, 0.0418], ["O", 0.167, 0.7936, 0.9923], ["Ti", 0.7262, 0.0245, 0.1725], ["Ti", 0.1744, 0.6271, 0.3538], ["O", 0.8802, 0.4688, 0.4255], ["N", 0.5468, 0.5867, 0.2467], ["O", 0.7248, 0.6128, 0.0308], ["N", 0.1767, 0.4641, 0.3261], ["O", 0.4326, 0.2415, 0.7358], ["O", 0.4279, 0.5293, 0.653], ["Ti", 0.4401, 0.9688, 0.204], ["Ti", 0.4251, 0.4825, 0.9819], ["Ti", 0.5734, 0.1697, 0.9951], ["O", 0.3702, 0.9187, 0.9091], ["O", 0.2771, 0.2365, 0.4207], ["O", 0.602, 0.9616, 0.5427], ["O", 0.8904, 0.0695, 0.1531], ["Ti", 0.4814, 0.8931, 0.4606], ["O", 0.1973, 0.0735, 0.9409], ["Ti", 0.001, 0.8526, 0.1791], ["O", 0.6967, 0.1863, 0.1129], ["O", 0.51, 0.8307, 0.2886], ["O", 0.6469, 0.2828, 0.8888], ["O", 0.1079, 0.7374, 0.22], ["O", 0.307, 0.061, 0.1501], ["Ti", 0.756, 0.7644, 0.0087], ["Al", 0.7736, 0.304, 0.1854], ["O", 0.4589, 0.2221, 0.2155], ["Ti", 0.1004, 0.992, 0.7001], ["Ti", 0.6017, 0.2409, 0.7381], ["Ti", 0.3045, 0.1462, 0.8356], ["O", 0.9113, 0.2746, 0.2618], ["O", 0.6643, 0.364, 0.2854], ["Ti", 0.6264, 0.3502, 0.4755], ["Ti", 0.5334, 0.9049, 0.9435], ["O", 0.096, 0.9762, 0.1333], ["Ti", 0.6978, 0.101, 0.4808], ["O", 0.0392, 0.8792, 0.8014], ["O", 0.0361, 0.1342, 0.6964], ["Ti", 0.4676, 0.7107, 0.1726], ["Ti", 0.8875, 0.6167, 0.4688], ["O", 0.5937, 0.0643, 0.867], ["N", 0.6346, 0.3713, 0.6504], ["O", 0.9433, 0.8793, 0.3249], ["Ti", 0.4294, 0.202, 0.3813], ["Ti", 0.5816, 0.5198, 0.7058], ["O", 0.6931, 0.8533, 0.8748], ["O", 0.3666, 0.8684, 0.565], ["Al", 0.909, 0.3174, 0.4162], ["O", 0.9907, 0.4032, 0.7154], ["O", 0.2656, 0.0139, 0.7232], ["O", 0.6849, 0.0476, 0.3236], ["Ti", 0.2806, 0.3969, 0.4394], ["Ti", 0.0269, 0.7554, 0.9004], ["Ti", 0.3719, 0.6808, 0.5937], ["Al", 0.3579, 0.8849, 0.741], ["Ti", 0.9288, 0.538, 0.7723], ["Ti", 0.5171, 0.4184, 0.2363], ["O", 0.2251, 0.3936, 0.5982], ["O", 0.7555, 0.869, 0.1369], ["O", 0.877, 0.6344, 0.6404], ["O", 0.3118, 0.7358, 0.7288], ["Ti", 0.2248, 0.6768, 0.1014], ["O", 0.9342, 0.781, 0.0438], ["N", 0.446, 0.3856, 0.3904], ["Ti", 0.0822, 0.2897, 0.6525], ["O", 0.2701, 0.6191, 0.4864], ["N", 0.2121, 0.2638, 0.7816], ["O", 0.8555, 0.0483, 0.4939], ["O", 0.1483, 0.5419, 0.0855], ["Al", 0.1871, 0.4174, 0.1706], ["O", 0.5141, 0.8933, 0.75], ["O", 0.7832, 0.8873, 0.6672], ["O", 0.7675, 0.6993, 0.3963], ["O", 0.3105, 0.6612, 0.2448], ["Ti", 0.985, 0.988, 0.436], ["O", 0.5586, 0.4115, 0.0666], ["O", 0.0596, 0.1001, 0.3402], ["Ti", 0.3293, 0.2228, 0.1113], ["O", 0.0585, 0.6102, 0.8425], ["O", 0.0339, 0.6607, 0.43], ["O", 0.3199, 0.4543, 0.869], ["O", 0.5078, 0.7239, 0.4907], ["O", 0.3814, 0.6283, 0.0365], ["N", 0.4067, 0.2063, 0.9714]]}, "structure_after_r2scan": {"lattice_angstrom": [[11.194, -0.187, 0.127], [-0.187, 11.403, -0.118], [0.127, -0.118, 11.226]], "sites_fractional": [["O", 0.8114, 0.4004, 0.0653], ["Ti", 0.0199, 0.1525, 0.1959], ["O", 0.6379, 0.674, 0.6987], ["O", 0.5498, 0.5028, 0.8662], ["Ti", 0.3238, 0.3684, 0.7338], ["Ti", 0.6202, 0.6421, 0.3993], ["O", 0.8563, 0.7132, 0.8609], ["O", 0.0282, 0.2814, 0.5047], ["Ti", 0.7736, 0.7516, 0.7289], ["O", 0.6299, 0.5244, 0.4963], ["O", 0.4222, 0.0238, 0.3671], ["O", 0.3447, 0.3982, 0.1323], ["Ti", 0.7053, 0.4602, 0.9723], ["O", 0.0769, 0.934, 0.5483], ["O", 0.7872, 0.4897, 0.8277], ["O", 0.6948, 0.1246, 0.6643], ["Ti", 0.654, 0.9734, 0.7163], ["Ti", 0.2364, 0.9508, 0.0386], ["N", 0.5554, 0.011, 0.0839], ["N", 0.5517, 0.2034, 0.4872], ["O", 0.1523, 0.2621, 0.14], ["O", 0.3471, 0.8508, 0.129], ["O", 0.7709, 0.2616, 0.4617], ["O", 0.5613, 0.7774, 0.0375], ["O", 0.1631, 0.7888, 0.9976], ["Ti", 0.7265, 0.0285, 0.1652], ["Ti", 0.1812, 0.6227, 0.3577], ["O", 0.8854, 0.4701, 0.4273], ["N", 0.5477, 0.5888, 0.2512], ["O", 0.7193, 0.6135, 0.0323], ["N", 0.1751, 0.4609, 0.3276], ["O", 0.4322, 0.2432, 0.7373], ["O", 0.4289, 0.5268, 0.6576], ["Ti", 0.4391, 0.9682, 0.2046], ["Ti", 0.4256, 0.4791, 0.9853], ["Ti", 0.5763, 0.1707, 0.9953], ["O", 0.3668, 0.918, 0.9064], ["O", 0.271, 0.2346, 0.4213], ["O", 0.5997, 0.9669, 0.5393], ["O", 0.8909, 0.0774, 0.1399], ["Ti", 0.4789, 0.8939, 0.4588], ["O", 0.2016, 0.0768, 0.9515], ["Ti", 0.0092, 0.8376, 0.1813], ["O", 0.6999, 0.1906, 0.1108], ["O", 0.5074, 0.8341, 0.2879], ["O", 0.6506, 0.2848, 0.8882], ["O", 0.1126, 0.7261, 0.2246], ["O", 0.3074, 0.0586, 0.1556], ["Ti", 0.7486, 0.765, 0.0063], ["Al", 0.777, 0.3099, 0.1836], ["O", 0.4582, 0.2235, 0.2156], ["Ti", 0.0949, 0.9915, 0.6967], ["Ti", 0.6042, 0.2434, 0.7367], ["Ti", 0.3026, 0.1447, 0.8347], ["O", 0.9136, 0.2788, 0.2594], ["O", 0.6666, 0.3698, 0.2854], ["Ti", 0.6286, 0.3506, 0.4743], ["Ti", 0.5319, 0.9053, 0.9404], ["O", 0.0943, 0.9681, 0.135], ["Ti", 0.6977, 0.1047, 0.4762], ["O", 0.0386, 0.8803, 0.8034], ["O", 0.0294, 0.1305, 0.6958], ["Ti", 0.471, 0.7091, 0.1763], ["Ti", 0.8929, 0.6184, 0.4702], ["O", 0.5975, 0.0642, 0.8664], ["N", 0.6399, 0.3725, 0.6504], ["O", 0.9407, 0.877, 0.3213], ["Ti", 0.4245, 0.2022, 0.3807], ["Ti", 0.5849, 0.5199, 0.7055], ["O", 0.6917, 0.8559, 0.8704], ["O", 0.362, 0.8642, 0.5648], ["Al", 0.9133, 0.3212, 0.4154], ["O", 0.988, 0.4014, 0.7168], ["O", 0.2623, 0.0112, 0.7235], ["O", 0.684, 0.051, 0.3183], ["Ti", 0.2768, 0.3947, 0.4413], ["Ti", 0.0226, 0.7571, 0.9027], ["Ti", 0.3771, 0.675, 0.5977], ["Al", 0.3544, 0.8844, 0.7382], ["Ti", 0.9279, 0.5391, 0.7664], ["Ti", 0.5185, 0.42, 0.2381], ["O", 0.2239, 0.3907, 0.6038], ["O", 0.7506, 0.8754, 0.1312], ["O", 0.8783, 0.6377, 0.6404], ["O", 0.3113, 0.7332, 0.7306], ["Ti", 0.2264, 0.6735, 0.0993], ["O", 0.9294, 0.7745, 0.0495], ["N", 0.4431, 0.3854, 0.3924], ["Ti", 0.0784, 0.2866, 0.6542], ["O", 0.2763, 0.6074, 0.4893], ["N", 0.2093, 0.2581, 0.7838], ["O", 0.8522, 0.0499, 0.4896], ["O", 0.153, 0.5355, 0.0838], ["Al", 0.1882, 0.415, 0.1698], ["O", 0.513, 0.8942, 0.7458], ["O", 0.7837, 0.8912, 0.6611], ["O", 0.7746, 0.6968, 0.3973], ["O", 0.3146, 0.6621, 0.2468], ["Ti", 0.9826, 0.9889, 0.4316], ["O", 0.5603, 0.4109, 0.0678], ["O", 0.0558, 0.1016, 0.3366], ["Ti", 0.3277, 0.2189, 0.1111], ["O", 0.0543, 0.6138, 0.8417], ["O", 0.0424, 0.6655, 0.4381], ["O", 0.317, 0.4486, 0.876], ["O", 0.5118, 0.7269, 0.4924], ["O", 0.3853, 0.6252, 0.0393], ["N", 0.4099, 0.2051, 0.971]]}, "run_times": ["r²SCAN and HSE06 on the channel's crystal in our DFT code (4 atoms): 11 s on 16 vCPUs (Intel Xeon).", "melt, quench and vibrations of the glass with PET-MAD, 6 runs (108 atoms): 2,006 to 2,192 s each on 4 vCPUs (AMD EPYC).", "r²SCAN relaxation of the glass in our DFT code, 6 runs (108 atoms): 226 to 893 s each on 16 vCPUs (AMD EPYC, Intel Xeon).", "levels of the glass in our DFT code, once with HSE06 and twice with dielectric-dependent PBE0, 6 runs (108 atoms): 317 to 508 s each on 16 vCPUs (AMD EPYC).", "melt and quench of the insulator on the channel with PET-MAD, 10 runs (291 atoms): 757 to 1,896 s each on 16 vCPUs (AMD EPYC, Intel Xeon).", "r²SCAN relaxation of the stack in our DFT code, 10 runs (381 atoms): 476 to 1,617 s each on 16 vCPUs (Intel Xeon)."]}